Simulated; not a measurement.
{"material": "amorphous Ge₀.₉Si₀.₁O₂ on Ge", "family": "amorphous insulators on silicon, germanium and other cubic channels", "design": {"channel": "Ge", "host": "Ge", "guest": "Si", "share": 0.1, "nitrogen": 0}, "what": "one periodic stack of amorphous Ge₀.₉Si₀.₁O₂ and Ge(001), with two interfaces", "formula": "Ge130O110Si5", "method": "A stack is periodic, with two abrupt interfaces on Ge(001), and has no native oxide, interlayer, hydrogen or fixed charge. The insulator has just enough extra anions to take the electrons of the faces' cut bonds. The insulator was melted and quenched between the faces by the learned potential PET-MAD, with every mass set to 25 u, under restraints that keep the channel whole, its back bonds free of anions, the anions apart and the film unpolarised. Then r²SCAN relaxed it for up to about eight steps at one k-point, with the channel's inner planes held, and lined up the two sides by the potentials at their atoms. The insulator's edges are medians over 6 cells of the glass alone, which PET-MAD quenched and r²SCAN relaxed. They are from PBE0 with 1/ε∞ of exact exchange, in one snapshot of PET-MAD's zero-point and 300 K vibrations. The channel's edges are HSE06's at r²SCAN's lattice, with the valence edge raised as spin–orbit coupling raises r²SCAN's. The code is our DFT code, but for the channel's lattice and spin–orbit shift and the glass's ε∞, which are VASP's.", "check_against_measurements": {"summary": "This method failed its check, against internal photoemission from one group on 12 channels and photoemission from seven groups on silicon. Between channels, a change in the insulator's conduction edge over the channel's valence edge was 0.68 eV off (root mean square), where 0.5 was allowed and predicting no change gives 0.70. A change of insulator was 0.69 eV off for electrons, against 0.64, and 0.87 for holes, against 0.92. Without silica, both were about twice as far off as predicting no change. Against internal photoemission, the conduction edges of insulators other than silica lay 0.5 eV too low on silicon, on average, and 0.5 eV too high on germanium. Barriers for holes were 0.7 eV too high on average, and Al₂O₃'s and HfO₂'s on silicon 0.9 to 2.3 eV too high. Nine of the alloy channels weren't compared, SiGe among them. The channel's gap, which the barrier for electrons subtracts, is unchecked, as are the density, the permittivity and the bonds.", "properties": {}}, "caveats": ["The potential feels no long-range field, and it sets where the ions near the interface end up, and so the interface's dipole. Melting eight pairs again in r²SCAN moved their mean barriers by up to 0.7 eV, and the standard errors leave that out.", "A stack has a gap if r²SCAN gives it over 0.3 eV at its one k-point. The others are averaged in, and the mean is unsound if they are the majority.", "By our own rule, a cell is partly crystallised if its cations' strongest Bragg peak is over half a perfect crystal's. Glassy ones have 0.15 to 0.4 of it, and some lie between.", "The hybrid's gaps of these glasses can miss those of real films by about 2 eV either way. Silica's is 9.9 eV against a measured 8.9 (Afanas'ev and Stesmans, 2000)."], "this_stack": {"electron_barrier_ev": 1.541, "hole_barrier_ev": 5.103, "r2scan_gap_at_one_k_point_ev": 0.552}, "mean_of_all_stacks": {"electron_barrier_ev": 1.56, "hole_barrier_ev": 5.084, "percent_with_a_gap": 50.0}, "partly_crystallised": false, "strongest_bragg_peak_of_the_cations": 0.226, "mean_atom_of_the_channel_faces": {"bonds_to_insulator_anions": 2.062, "bonds_to_insulator_cations": 0.062, "bonds_along_the_face": 0.0, "share_with_under_four_bonds": 0.0}, "largest_force_left_ev_angstrom": 0.219, "quench_ps": 14.7, "structure_from_learned_potential": {"lattice_angstrom": [[11.361, 0.0, 0.0], [0.0, 11.361, 0.0], [0.0, 0.0, 35.809]], "sites_fractional": [["Ge", 0.0055, 0.9897, 0.3974], ["Ge", 0.2458, 0.3073, 0.4203], ["Ge", 0.964, 0.5081, 0.4026], ["Ge", 0.2802, 0.7939, 0.4045], ["Ge", 0.4842, 0.0082, 0.3903], ["Ge", 0.7119, 0.191, 0.3954], ["Ge", 0.4901, 0.4748, 0.4042], ["Ge", 0.7824, 0.796, 0.3921], ["Ge", 0.1148, 0.3778, 0.3657], ["Ge", 0.3543, 0.1503, 0.3588], ["Ge", 0.1398, 0.8782, 0.3573], ["Ge", 0.3782, 0.6277, 0.3658], ["Ge", 0.6208, 0.3623, 0.3602], ["Ge", 0.877, 0.1174, 0.3567], ["Ge", 0.6206, 0.882, 0.3554], ["Ge", 0.8753, 0.6371, 0.3555], ["Ge", 0.0018, 0.2521, 0.32], ["Ge", 0.2559, 0.0078, 0.3174], ["Ge", 0.0084, 0.7544, 0.3176], ["Ge", 0.2472, 0.5023, 0.3231], ["Ge", 0.497, 0.2475, 0.3175], ["Ge", 0.751, 0.9989, 0.3159], ["Ge", 0.4986, 0.7446, 0.3196], ["Ge", 0.7474, 0.4988, 0.3201], ["Ge", 0.125, 0.125, 0.2776], ["Ge", 0.375, 0.375, 0.2776], ["Ge", 0.125, 0.625, 0.2776], ["Ge", 0.375, 0.875, 0.2776], ["Ge", 0.625, 0.125, 0.2776], ["Ge", 0.875, 0.375, 0.2776], ["Ge", 0.625, 0.625, 0.2776], ["Ge", 0.875, 0.875, 0.2776], ["Ge", 0.0, 0.0, 0.2379], ["Ge", 0.25, 0.25, 0.2379], ["Ge", 0.0, 0.5, 0.2379], ["Ge", 0.25, 0.75, 0.2379], ["Ge", 0.5, 0.0, 0.2379], ["Ge", 0.75, 0.25, 0.2379], ["Ge", 0.5, 0.5, 0.2379], ["Ge", 0.75, 0.75, 0.2379], ["Ge", 0.125, 0.375, 0.1983], ["Ge", 0.375, 0.125, 0.1983], ["Ge", 0.125, 0.875, 0.1983], ["Ge", 0.375, 0.625, 0.1983], ["Ge", 0.625, 0.375, 0.1983], ["Ge", 0.875, 0.125, 0.1983], ["Ge", 0.625, 0.875, 0.1983], ["Ge", 0.875, 0.625, 0.1983], ["Ge", 0.0, 0.25, 0.1586], ["Ge", 0.25, 0.0, 0.1586], ["Ge", 0.0, 0.75, 0.1586], ["Ge", 0.25, 0.5, 0.1586], ["Ge", 0.5, 0.25, 0.1586], ["Ge", 0.75, 0.0, 0.1586], ["Ge", 0.5, 0.75, 0.1586], ["Ge", 0.75, 0.5, 0.1586], ["Ge", 0.125, 0.125, 0.119], ["Ge", 0.375, 0.375, 0.119], ["Ge", 0.125, 0.625, 0.119], ["Ge", 0.375, 0.875, 0.119], ["Ge", 0.625, 0.125, 0.119], ["Ge", 0.875, 0.375, 0.119], ["Ge", 0.625, 0.625, 0.119], ["Ge", 0.875, 0.875, 0.119], ["Ge", 0.0036, 0.9951, 0.0817], ["Ge", 0.2504, 0.2549, 0.0788], ["Ge", 0.0032, 0.4956, 0.0773], ["Ge", 0.2598, 0.7452, 0.0794], ["Ge", 0.5026, 0.9978, 0.0784], ["Ge", 0.7503, 0.2559, 0.0811], ["Ge", 0.5054, 0.4972, 0.0776], ["Ge", 0.7558, 0.7487, 0.0789], ["Ge", 0.1268, 0.3697, 0.0354], ["Ge", 0.3838, 0.136, 0.0414], ["Ge", 0.137, 0.8781, 0.044], ["Ge", 0.3884, 0.6265, 0.0373], ["Ge", 0.6407, 0.3805, 0.0379], ["Ge", 0.8827, 0.1304, 0.0473], ["Ge", 0.638, 0.8783, 0.0394], ["Ge", 0.881, 0.6252, 0.0386], ["Ge", 0.0196, 0.2101, 0.0012], ["Ge", 0.2447, 0.0206, 0.0064], ["Ge", 0.0299, 0.7412, 0.0058], ["Ge", 0.2396, 0.5208, 0.9993], ["Ge", 0.5279, 0.2407, 0.0014], ["Ge", 0.7422, 0.0387, 0.0059], ["Ge", 0.5463, 0.7284, 0.0001], ["Ge", 0.7545, 0.514, 0.9949], ["O", 0.7036, 0.9646, 0.7621], ["O", 0.8373, 0.4964, 0.6977], ["Ge", 0.1951, 0.0768, 0.4672], ["O", 0.7499, 0.0302, 0.9104], ["O", 0.8089, 0.524, 0.7895], ["Ge", 0.0213, 0.787, 0.9172], ["Ge", 0.1808, 0.2008, 0.6342], ["Ge", 0.3989, 0.8657, 0.9401], ["O", 0.944, 0.3553, 0.826], ["O", 0.8232, 0.4806, 0.9524], ["O", 0.5553, 0.15, 0.7799], ["Ge", 0.3592, 0.6698, 0.8379], ["Ge", 0.9949, 0.1428, 0.6903], ["Ge", 0.6678, 0.2584, 0.777], ["Ge", 0.6874, 0.9882, 0.5085], ["O", 0.2868, 0.974, 0.49], ["O", 0.8576, 0.7148, 0.73], ["Ge", 0.5986, 0.0093, 0.7949], ["O", 0.2324, 0.9705, 0.7796], ["O", 0.0752, 0.0238, 0.441], ["Ge", 0.5064, 0.3817, 0.7159], ["O", 0.0393, 0.8174, 0.8236], ["Si", 0.3215, 0.7534, 0.7098], ["O", 0.7895, 0.4773, 0.8735], ["O", 0.6601, 0.8181, 0.8787], ["O", 0.0705, 0.49, 0.6992], ["Ge", 0.8329, 0.6495, 0.6868], ["Ge", 0.4376, 0.5823, 0.6574], ["O", 0.9411, 0.6759, 0.6522], ["O", 0.3071, 0.5707, 0.875], ["Ge", 0.3998, 0.1554, 0.5868], ["O", 0.1365, 0.1141, 0.9867], ["O", 0.4198, 0.7868, 0.7411], ["O", 0.9258, 0.3057, 0.498], ["O", 0.2559, 0.6341, 0.7226], ["O", 0.8671, 0.0615, 0.701], ["Si", 0.8078, 0.7416, 0.4757], ["Ge", 0.7208, 0.5, 0.461], ["Ge", 0.238, 0.6222, 0.9205], ["O", 0.6065, 0.8251, 0.6114], ["O", 0.6224, 0.3694, 0.7462], ["Ge", 0.8054, 0.4265, 0.8274], ["O", 0.6008, 0.0935, 0.4142], ["Ge", 0.9082, 0.88, 0.8084], ["O", 0.2422, 0.2426, 0.6782], ["O", 0.6377, 0.6692, 0.7544], ["Si", 0.3519, 0.2184, 0.7048], ["O", 0.4816, 0.4169, 0.8898], ["Ge", 0.8532, 0.3975, 0.9117], ["O", 0.9361, 0.2455, 0.9625], ["O", 0.1173, 0.3876, 0.5334], ["O", 0.837, 0.467, 0.4294], ["Ge", 0.7967, 0.2486, 0.4794], ["O", 0.8006, 0.1918, 0.7642], ["Ge", 0.8284, 0.0488, 0.748], ["O", 0.8825, 0.795, 0.898], ["O", 0.2718, 0.1049, 0.6102], ["O", 0.8074, 0.7638, 0.8048], ["O", 0.2437, 0.0781, 0.9115], ["O", 0.5449, 0.9969, 0.4889], ["O", 0.4979, 0.5232, 0.6999], ["O", 0.0649, 0.5757, 0.4333], ["Ge", 0.4147, 0.9998, 0.5155], ["O", 0.7673, 0.1168, 0.5024], ["O", 0.764, 0.6127, 0.4925], ["O", 0.5823, 0.5297, 0.4407], ["O", 0.6979, 0.6977, 0.6698], ["O", 0.7779, 0.6147, 0.5983], ["O", 0.3757, 0.3927, 0.4272], ["O", 0.5258, 0.8005, 0.9566], ["Si", 0.447, 0.31, 0.9181], ["Ge", 0.0471, 0.4269, 0.8542], ["O", 0.2785, 0.508, 0.9504], ["O", 0.2, 0.7726, 0.4475], ["O", 0.6323, 0.1342, 0.9863], ["O", 0.2191, 0.2108, 0.7854], ["O", 0.3496, 0.088, 0.7219], ["Ge", 0.5357, 0.8813, 0.8599], ["O", 0.3462, 0.9626, 0.9733], ["Ge", 0.3771, 0.0937, 0.8885], ["O", 0.1243, 0.8803, 0.8965], ["O", 0.4913, 0.178, 0.9063], ["O", 0.999, 0.8172, 0.9646], ["O", 0.1451, 0.6326, 0.5091], ["O", 0.1093, 0.0724, 0.8427], ["O", 0.0467, 0.6449, 0.7651], ["Ge", 0.5158, 0.7319, 0.7736], ["O", 0.9563, 0.2908, 0.6961], ["O", 0.7443, 0.7317, 0.4349], ["O", 0.4795, 0.2585, 0.6872], ["O", 0.2968, 0.7541, 0.9354], ["O", 0.0497, 0.1282, 0.645], ["O", 0.016, 0.5899, 0.5754], ["O", 0.0385, 0.5781, 0.8435], ["Ge", 0.078, 0.2996, 0.4955], ["O", 0.3916, 0.9024, 0.4163], ["O", 0.3076, 0.303, 0.9026], ["O", 0.1309, 0.1573, 0.504], ["O", 0.2404, 0.7004, 0.8105], ["Ge", 0.2233, 0.0012, 0.7314], ["O", 0.4678, 0.6259, 0.8065], ["O", 0.8119, 0.2133, 0.4326], ["O", 0.5088, 0.0645, 0.6073], ["O", 0.6913, 0.3255, 0.8197], ["O", 0.9467, 0.4404, 0.6362], ["Ge", 0.6616, 0.6859, 0.622], ["O", 0.0896, 0.647, 0.9132], ["O", 0.4163, 0.7817, 0.8647], ["O", 0.6974, 0.3661, 0.4853], ["O", 0.9515, 0.7505, 0.477], ["O", 0.9409, 0.9712, 0.7705], ["Ge", 0.0873, 0.6845, 0.4666], ["O", 0.2619, 0.529, 0.5722], ["O", 0.1653, 0.3343, 0.6114], ["Ge", 0.7868, 0.9094, 0.8842], ["Ge", 0.0881, 0.6783, 0.8109], ["Ge", 0.2279, 0.0839, 0.8125], ["Ge", 0.2818, 0.3495, 0.7855], ["O", 0.8521, 0.0294, 0.9722], ["Ge", 0.2956, 0.4141, 0.6026], ["Ge", 0.857, 0.1306, 0.9319], ["O", 0.7888, 0.2577, 0.911], ["O", 0.8434, 0.9683, 0.8422], ["Ge", 0.923, 0.5778, 0.6133], ["O", 0.4402, 0.8978, 0.5525], ["O", 0.6804, 0.9832, 0.5573], ["Ge", 0.1291, 0.5347, 0.5461], ["O", 0.3578, 0.0852, 0.84], ["O", 0.5402, 0.5894, 0.6217], ["O", 0.8891, 0.8944, 0.4116], ["O", 0.5312, 0.863, 0.8024], ["O", 0.9847, 0.0801, 0.9091], ["O", 0.472, 0.3232, 0.9626], ["O", 0.3924, 0.3841, 0.8181], ["Ge", 0.7843, 0.6612, 0.7697], ["O", 0.6416, 0.6168, 0.9842], ["O", 0.1378, 0.3531, 0.454], ["O", 0.1345, 0.6337, 0.9926], ["O", 0.4506, 0.954, 0.9014], ["O", 0.3989, 0.1372, 0.5385], ["O", 0.4083, 0.3089, 0.5948], ["O", 0.3648, 0.3265, 0.7395], ["O", 0.2345, 0.8677, 0.7075], ["O", 0.7578, 0.8561, 0.4974], ["O", 0.2857, 0.1666, 0.4394], ["Si", 0.9531, 0.4261, 0.6817], ["Ge", 0.3371, 0.4047, 0.865], ["Ge", 0.1358, 0.5542, 0.7374], ["O", 0.007, 0.4033, 0.9011], ["Ge", 0.1117, 0.0323, 0.89], ["O", 0.1819, 0.4552, 0.772], ["O", 0.3851, 0.7219, 0.6703], ["O", 0.5892, 0.021, 0.8439], ["Ge", 0.5579, 0.938, 0.5824], ["O", 0.1902, 0.3792, 0.8445], ["O", 0.0992, 0.086, 0.7219], ["O", 0.3296, 0.4816, 0.6456]]}, "structure_after_r2scan": {"lattice_angstrom": [[11.361, 0.0, 0.0], [0.0, 11.361, 0.0], [0.0, 0.0, 35.809]], "sites_fractional": [["Ge", 0.9919, 0.9916, 0.3929], ["Ge", 0.2274, 0.3191, 0.419], ["Ge", 0.9537, 0.5096, 0.3983], ["Ge", 0.2713, 0.7952, 0.4012], ["Ge", 0.4738, 0.0122, 0.386], ["Ge", 0.7024, 0.1944, 0.3916], ["Ge", 0.4775, 0.4763, 0.4009], ["Ge", 0.7732, 0.7938, 0.3877], ["Ge", 0.1056, 0.3808, 0.3638], ["Ge", 0.3424, 0.1554, 0.3565], ["Ge", 0.1324, 0.8815, 0.3555], ["Ge", 0.3717, 0.6304, 0.3644], ["Ge", 0.6098, 0.3633, 0.3589], ["Ge", 0.8678, 0.1213, 0.3546], ["Ge", 0.6125, 0.8836, 0.3537], ["Ge", 0.867, 0.6376, 0.352], ["Ge", 0.9991, 0.2501, 0.3186], ["Ge", 0.2547, 0.0062, 0.3158], ["Ge", 0.0063, 0.7532, 0.3161], ["Ge", 0.2446, 0.5016, 0.322], ["Ge", 0.4926, 0.2428, 0.316], ["Ge", 0.7481, 0.9965, 0.3146], ["Ge", 0.4955, 0.7434, 0.318], ["Ge", 0.7423, 0.4949, 0.3184], ["Ge", 0.125, 0.125, 0.2776], ["Ge", 0.375, 0.375, 0.2776], ["Ge", 0.125, 0.625, 0.2776], ["Ge", 0.375, 0.875, 0.2776], ["Ge", 0.625, 0.125, 0.2776], ["Ge", 0.875, 0.375, 0.2776], ["Ge", 0.625, 0.625, 0.2776], ["Ge", 0.875, 0.875, 0.2776], ["Ge", 0.0, 0.0, 0.2379], ["Ge", 0.25, 0.25, 0.2379], ["Ge", 0.0, 0.5, 0.2379], ["Ge", 0.25, 0.75, 0.2379], ["Ge", 0.5, 0.0, 0.2379], ["Ge", 0.75, 0.25, 0.2379], ["Ge", 0.5, 0.5, 0.2379], ["Ge", 0.75, 0.75, 0.2379], ["Ge", 0.125, 0.375, 0.1983], ["Ge", 0.375, 0.125, 0.1983], ["Ge", 0.125, 0.875, 0.1983], ["Ge", 0.375, 0.625, 0.1983], ["Ge", 0.625, 0.375, 0.1983], ["Ge", 0.875, 0.125, 0.1983], ["Ge", 0.625, 0.875, 0.1983], ["Ge", 0.875, 0.625, 0.1983], ["Ge", 0.0, 0.25, 0.1586], ["Ge", 0.25, 0.0, 0.1586], ["Ge", 0.0, 0.75, 0.1586], ["Ge", 0.25, 0.5, 0.1586], ["Ge", 0.5, 0.25, 0.1586], ["Ge", 0.75, 0.0, 0.1586], ["Ge", 0.5, 0.75, 0.1586], ["Ge", 0.75, 0.5, 0.1586], ["Ge", 0.125, 0.125, 0.119], ["Ge", 0.375, 0.375, 0.119], ["Ge", 0.125, 0.625, 0.119], ["Ge", 0.375, 0.875, 0.119], ["Ge", 0.625, 0.125, 0.119], ["Ge", 0.875, 0.375, 0.119], ["Ge", 0.625, 0.625, 0.119], ["Ge", 0.875, 0.875, 0.119], ["Ge", 0.9978, 0.0006, 0.0818], ["Ge", 0.2473, 0.2552, 0.0781], ["Ge", 0.9985, 0.4968, 0.0781], ["Ge", 0.2529, 0.7501, 0.0794], ["Ge", 0.4987, 0.9997, 0.0779], ["Ge", 0.7481, 0.2571, 0.0802], ["Ge", 0.502, 0.499, 0.0779], ["Ge", 0.7501, 0.7513, 0.0788], ["Ge", 0.1112, 0.3652, 0.0351], ["Ge", 0.374, 0.1315, 0.0391], ["Ge", 0.1265, 0.882, 0.0429], ["Ge", 0.3796, 0.6274, 0.038], ["Ge", 0.63, 0.3781, 0.0365], ["Ge", 0.8731, 0.1274, 0.045], ["Ge", 0.6304, 0.8782, 0.0375], ["Ge", 0.8685, 0.6183, 0.0391], ["Ge", 0.9997, 0.2122, 0.9976], ["Ge", 0.2252, 0.0261, 0.0035], ["Ge", 0.0085, 0.745, 0.0085], ["Ge", 0.2302, 0.5157, 0.0027], ["Ge", 0.5199, 0.2352, 0.9996], ["Ge", 0.736, 0.0347, 0.0027], ["Ge", 0.5296, 0.731, 0.9996], ["Ge", 0.7345, 0.5183, 0.9939], ["O", 0.6778, 0.9574, 0.7572], ["O", 0.8037, 0.4796, 0.6895], ["Ge", 0.1771, 0.0814, 0.4628], ["O", 0.7151, 0.0347, 0.905], ["O", 0.7543, 0.5187, 0.7862], ["Ge", 0.9686, 0.7922, 0.92], ["Ge", 0.1506, 0.1786, 0.627], ["Ge", 0.366, 0.8588, 0.9386], ["O", 0.8951, 0.3535, 0.8211], ["O", 0.7944, 0.489, 0.9493], ["O", 0.5234, 0.1382, 0.7726], ["Ge", 0.3321, 0.6569, 0.83], ["Ge", 0.9686, 0.1285, 0.6848], ["Ge", 0.6332, 0.2494, 0.7709], ["Ge", 0.6682, 0.9798, 0.5036], ["O", 0.2687, 0.9732, 0.4826], ["O", 0.831, 0.6955, 0.7246], ["Ge", 0.5674, 0.9999, 0.7887], ["O", 0.2047, 0.9547, 0.7733], ["O", 0.0579, 0.0282, 0.4369], ["Ge", 0.4714, 0.3593, 0.7083], ["O", 0.0117, 0.8043, 0.82], ["Si", 0.2817, 0.7365, 0.7041], ["O", 0.7441, 0.4722, 0.8703], ["O", 0.6178, 0.8149, 0.8742], ["O", 0.0351, 0.4827, 0.695], ["Ge", 0.7997, 0.6339, 0.6815], ["Ge", 0.4048, 0.5637, 0.6526], ["O", 0.9068, 0.6686, 0.6472], ["O", 0.3101, 0.5565, 0.8661], ["Ge", 0.3721, 0.143, 0.58], ["O", 0.1151, 0.1149, 0.9827], ["O", 0.3866, 0.7756, 0.7322], ["O", 0.9053, 0.2973, 0.4956], ["O", 0.2172, 0.6215, 0.7206], ["O", 0.8398, 0.0527, 0.6979], ["Si", 0.7991, 0.7374, 0.4712], ["Ge", 0.711, 0.498, 0.4564], ["Ge", 0.1745, 0.6394, 0.9394], ["O", 0.5751, 0.811, 0.6055], ["O", 0.5941, 0.3511, 0.7369], ["Ge", 0.7557, 0.4215, 0.8243], ["O", 0.5924, 0.0958, 0.4094], ["Ge", 0.8812, 0.8717, 0.806], ["O", 0.2156, 0.217, 0.6699], ["O", 0.6108, 0.677, 0.7458], ["Si", 0.3271, 0.2005, 0.697], ["O", 0.4935, 0.3884, 0.8854], ["Ge", 0.8095, 0.3991, 0.9098], ["O", 0.91, 0.2439, 0.9597], ["O", 0.0857, 0.3863, 0.5321], ["O", 0.8294, 0.4633, 0.4258], ["Ge", 0.7772, 0.2432, 0.4759], ["O", 0.771, 0.1854, 0.7613], ["Ge", 0.8026, 0.0431, 0.7453], ["O", 0.834, 0.7926, 0.8983], ["O", 0.2397, 0.0886, 0.5998], ["O", 0.7811, 0.7564, 0.7994], ["O", 0.1978, 0.0958, 0.9038], ["O", 0.5274, 0.9842, 0.4826], ["O", 0.473, 0.5038, 0.6928], ["O", 0.06, 0.5822, 0.4262], ["Ge", 0.3964, 0.9911, 0.5087], ["O", 0.739, 0.1145, 0.4994], ["O", 0.7556, 0.6089, 0.4883], ["O", 0.5746, 0.533, 0.4358], ["O", 0.6651, 0.684, 0.6645], ["O", 0.746, 0.6022, 0.5932], ["O", 0.3609, 0.3996, 0.4246], ["O", 0.4931, 0.7987, 0.956], ["Si", 0.4341, 0.2967, 0.9156], ["Ge", 0.9995, 0.416, 0.8512], ["O", 0.2473, 0.5097, 0.9519], ["O", 0.1945, 0.7698, 0.4449], ["O", 0.6251, 0.1309, 0.9837], ["O", 0.1869, 0.1917, 0.7826], ["O", 0.3222, 0.0682, 0.7141], ["Ge", 0.4937, 0.8776, 0.8547], ["O", 0.3056, 0.9703, 0.9645], ["Ge", 0.336, 0.0799, 0.8849], ["O", 0.0667, 0.8962, 0.9028], ["O", 0.4503, 0.159, 0.904], ["O", 0.9496, 0.8085, 0.968], ["O", 0.1299, 0.6245, 0.5051], ["O", 0.0729, 0.0403, 0.8368], ["O", 0.0067, 0.62, 0.764], ["Ge", 0.4841, 0.7283, 0.7653], ["O", 0.9322, 0.278, 0.6874], ["O", 0.74, 0.7231, 0.4301], ["O", 0.4544, 0.2361, 0.6774], ["O", 0.268, 0.7502, 0.9251], ["O", 0.02, 0.1059, 0.6392], ["O", 0.9872, 0.5933, 0.5705], ["O", 0.0058, 0.5685, 0.843], ["Ge", 0.0571, 0.2989, 0.4934], ["O", 0.3832, 0.903, 0.4115], ["O", 0.2961, 0.3241, 0.9008], ["O", 0.1153, 0.1583, 0.5007], ["O", 0.2069, 0.6709, 0.8034], ["Ge", 0.1956, 0.9868, 0.7252], ["O", 0.4412, 0.6205, 0.7976], ["O", 0.8022, 0.21, 0.4293], ["O", 0.4805, 0.0523, 0.6008], ["O", 0.6452, 0.3195, 0.8138], ["O", 0.9239, 0.4345, 0.6296], ["Ge", 0.6283, 0.6716, 0.617], ["O", 0.0448, 0.6557, 0.9148], ["O", 0.3701, 0.7875, 0.8515], ["O", 0.6804, 0.3633, 0.4795], ["O", 0.9424, 0.7472, 0.4727], ["O", 0.9137, 0.9656, 0.7686], ["Ge", 0.0789, 0.6826, 0.4624], ["O", 0.2328, 0.5206, 0.5703], ["O", 0.1328, 0.315, 0.6055], ["Ge", 0.7433, 0.9073, 0.8812], ["Ge", 0.055, 0.6622, 0.8085], ["Ge", 0.194, 0.0612, 0.8082], ["Ge", 0.2084, 0.3352, 0.7974], ["O", 0.8323, 0.0231, 0.9644], ["Ge", 0.2621, 0.3971, 0.5981], ["Ge", 0.8235, 0.1344, 0.9282], ["O", 0.7415, 0.2617, 0.9132], ["O", 0.8115, 0.9562, 0.8395], ["Ge", 0.8934, 0.5721, 0.6081], ["O", 0.4159, 0.8868, 0.5452], ["O", 0.6564, 0.9657, 0.552], ["Ge", 0.1034, 0.5335, 0.5432], ["O", 0.323, 0.0643, 0.8362], ["O", 0.5047, 0.5785, 0.6159], ["O", 0.8807, 0.8906, 0.4067], ["O", 0.4963, 0.8596, 0.7929], ["O", 0.9421, 0.1201, 0.8959], ["O", 0.4633, 0.3116, 0.9593], ["O", 0.3499, 0.3639, 0.8161], ["Ge", 0.7514, 0.6553, 0.7647], ["O", 0.6236, 0.6214, 0.9818], ["O", 0.1198, 0.3618, 0.4536], ["O", 0.1316, 0.6512, 0.9894], ["O", 0.408, 0.9402, 0.8971], ["O", 0.3833, 0.1284, 0.5315], ["O", 0.3758, 0.2967, 0.587], ["O", 0.3361, 0.3081, 0.7289], ["O", 0.1968, 0.8525, 0.7011], ["O", 0.7477, 0.8549, 0.4909], ["O", 0.2651, 0.1747, 0.4355], ["Si", 0.9245, 0.4145, 0.6751], ["Ge", 0.353, 0.4092, 0.8634], ["Ge", 0.0998, 0.5367, 0.735], ["O", 0.9614, 0.398, 0.8979], ["Ge", 0.0643, 0.0401, 0.886], ["O", 0.1451, 0.4256, 0.7649], ["O", 0.3398, 0.6988, 0.6643], ["O", 0.5544, 0.012, 0.8377], ["Ge", 0.5307, 0.9253, 0.5766], ["O", 0.1363, 0.3543, 0.841], ["O", 0.0714, 0.0733, 0.7169], ["O", 0.3002, 0.4587, 0.6413]]}, "definitions": "The barrier for holes is the channel's valence edge less the insulator's, and that for electrons is the insulator's conduction edge less the channel's. By our own rule, the glass's valence edge passes over one filled level for every 20 anions, which in oxides usually puts it 0.2 to 0.7 eV under the highest, and with nitrogen can put it further. Its conduction edge passes over up to as many empty levels that are spread over fewer than ten atoms.", "run_times": ["r²SCAN and HSE06 on the channel's crystal in our DFT code (8 atoms): 44 s on 16 vCPUs (Intel Xeon).", "melt, quench and vibrations of the glass with PET-MAD, 6 runs (114 atoms): 1,705 to 5,040 s each on 4 vCPUs (AMD EPYC, Intel Xeon).", "r²SCAN relaxation of the glass in our DFT code, 6 runs (114 atoms): 172 to 354 s each on 16 vCPUs (AMD EPYC, Intel Xeon).", "levels of the glass in our DFT code, once with HSE06 and twice with dielectric-dependent PBE0, 6 runs (114 atoms): 438 to 730 s each on 16 vCPUs (AMD EPYC, Intel Xeon).", "melt and quench of the insulator on the channel with PET-MAD, 10 runs (245 atoms): 631 to 1,643 s each on 16 vCPUs (AMD EPYC, Intel Xeon).", "r²SCAN relaxation of the stack in our DFT code, 10 runs (245 atoms): 333 to 1,395 s each on 16 vCPUs (AMD EPYC, Intel Xeon)."]}